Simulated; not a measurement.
{"formula": "Hf3CoPd2Zn3", "space_group": "P-62m", "property": "Bader charges", "method": {"name": "r²SCAN, with Bader's analysis of the density", "program": "our DFT code", "known_error": "In our tests on over 100 crystals, our DFT code's and VASP's mean charges of an element differed by 0.01 e in the median, and by about 0.3 e at most, in perchlorates, where our DFT code's match a calculation with all the electrons."}, "notes": ["A Bader charge is not an oxidation state: in a salt it's usually smaller, and in an alloy it also counts how the atoms share the space.", "Our own script averages the atoms' charges, and gives any maximum of the density on a bond between two like atoms of a non-metal or metalloid to those atoms.", "Electrons between the atoms, as in an electride, count as an atom's unless the density has a maximum there.", "The values leave out spin–orbit coupling.", "The remaining notes are on the crystal's structure and ground state.", "r²SCAN puts the magnetic metals Cr, Fe and Co too low in energy beside many of their compounds, so one that has been made can seem unstable, most of all where that element is among its competing phases."], "structure": {"cell": {"a": 7.308, "c": 3.176}, "sites": [["Hf", "3f", 0.2677, 0, 0], ["Co", "1b", 0, 0, 0.5], ["Pd", "2c", "1/3", "2/3", 0], ["Zn", "3g", 0.6221, 0, 0.5]], "relaxed_in": "r²SCAN", "starting_structure": "a calculated one from the Alexandria database"}, "values": {"mean_charges_e": {"Hf": 1.46, "Co": -1.74, "Pd": -0.98, "Zn": -0.23}, "mean_basin_volumes_Å3": {"Hf": 14.3, "Co": 17.0, "Pd": 20.2, "Zn": 15.5}}, "ground_state": {"method": "r²SCAN", "program": "our DFT code", "energy_above_hull_meV_per_atom": 77, "magnetic_order": "none"}, "run_times": {"this_property": ["Our DFT code, r²SCAN single point with Bader charges (9 atoms, 784 k-points): 64 s on 4 vCPUs (AMD EPYC)."]}}